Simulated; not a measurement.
{"formula": "Sb2TeSe2", "space_group": "R3m", "property": "point defect", "of": {"defect": "Te vacancy"}, "method": {"name": "HSE06 supercell at one k-point, with the atoms held where r²SCAN+rVV10 left them after a search in PBEsol, and corrected for its size", "program": "VASP 6.6.1, with our DFT code for the band gap and the permittivities, and pydefect 0.10.1 for the correction", "known_error": "Seven anion vacancies' levels were 0.5 eV from measured ones on average."}, "notes": ["Charges from +2 to 0 were calculated, in a supercell of 50 atoms whose images lie 10.9 Å apart. There, at one mean-value k-point, away from Γ, VASP relaxed seven defect structures with PBEsol, and then, with r²SCAN+rVV10, the best at each charge that the defect held. A relaxation stops, often at its first step in the second functional, once it is predicted to gain under 4 meV more in the first or 8 meV in the second, and that gain is counted. One that runs out of steps may have up to 50 meV left. The size correction (after Kumagai and Oba) uses a static permittivity of 21 to 189 by axis.", "The remaining notes are on the crystal's structure and ground state.", "The ground state's two gaps alone don't show whether spin–orbit coupling has inverted the bands.", "Without spin–orbit coupling, a narrow gap in r²SCAN+rVV10 of a compound of Sb, Te, Hg or Tl can be too wide as well as too narrow.", "With spin–orbit coupling a gap in r²SCAN+rVV10 is usually too narrow, unless the bands are inverted, so it needn't be nearer the real one than the gap without."], "caution": "Some of these results are doubtful; see the notes after them.", "values": {"host_band_gap_eV": 0.64}, "structure": {"cell": {"a": 4.116, "c": 29.679}, "sites": [["Sb", "3a", 0, 0, 0], ["Sb", "3a", 0, 0, 0.2097], ["Te", "3a", 0, 0, 0.3928], ["Se", "3a", 0, 0, 0.6041], ["Se", "3a", 0, 0, 0.8258]], "relaxed_in": "r²SCAN+rVV10", "starting_structure": "a calculated one from the Materials Project"}, "ground_state": {"method": "r²SCAN+rVV10", "program": "our DFT code", "energy_above_hull_meV_per_atom": 9, "magnetic_order": "none"}, "notes_on_the_results": {"notes": ["VASP then ran HSE06 on two of the defect's structures and on the perfect cell, with the atoms held. Those are the states that were stable in r²SCAN or might become so, and the hybrid hasn't tested any other charge. The valence-band top is the perfect cell's highest level, moved by r²SCAN's step from its k-point to the true top, and the gap of 0.6 eV is HSE06's by our DFT code. These values leave out spin–orbit coupling, which narrows the ground state's gap by 0.33 eV.", "As the Fermi level rises through the gap, the defect's charge seems to go from +2 to 0. (+2/0) isn't settled: at a charge of +1, not every starting structure settled in the search for a distortion that traps its electron. Whatever that state's energy, the charges +2 and 0 cross 0.61 eV above the valence-band top and 0.03 eV below the conduction-band bottom. The charge of 0 may not be stable at all, since the state at a charge of +1 may lie lower. No negative state was found to be stable in the gap.", "Counting from the valence-band top, the study from r²SCAN+rVV10's energies, in the same gap, has (+2/0) unsettled at 0.37 eV.", "At a charge of +2, its 3 nearest Sb (at first 2.96 Å away) move about 0.1 Å outwards. At a charge of 0, its 3 nearest Sb (at first 2.96 Å away) move by up to 0.3 Å inwards.", "No run was made at a negative charge, since the search stops where PBEsol shows no level of the defect's own for more electrons, so such a state isn't ruled out. Not every starting structure settled in the search for a distortion that traps an electron at a charge of +2, so a lower state at a charge of +1 may have been missed.", "The remaining notes are on the crystal's structure and ground state.", "Learned potentials relaxed some other structures of this formula and put them higher, and DFT didn't calculate them, so one may still be lower."]}, "run_times": {"this_property": ["Our DFT code, r²SCAN single point, 2 runs (5 atoms): 7 s (100 k-points) and 10 s (338 k-points) on 4 vCPUs (AMD EPYC).", "Our DFT code, r²SCAN single point with band energies, 4 runs (5 atoms): from 7 s (144 k-points, bands at 4 k-points) to 17 s (200 k-points, bands at 104 k-points) on 4 vCPUs (AMD EPYC), summing to 45 s.", "Our DFT code, HSE06 single point with band energies (5 atoms, 121 k-points, bands at 8 k-points): 1.9 min on 16 vCPUs (AMD EPYC).", "Our DFT code, r²SCAN DFPT Γ-point phonons, permittivity and Born charges with their ground state (5 atoms, 338 k-points, 3,267-point k-mesh for the density and further k-points of its own for the field's response): 74 s on 16 vCPUs (AMD EPYC).", "pydefect, finite-size charge corrections, 6 runs: 2 to 3 s each on 4 vCPUs (AMD EPYC), summing to 14 s.", "Its runs, timed or not, include those on the perfect crystal, and the semilocal search for the defect's structures."]}}